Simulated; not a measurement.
{"formula": "Ni3Co3S8", "space_group": "R-3m", "property": "optical response and colour of a metal", "method": {"name": "r²SCAN", "program": "dft", "known_error": "In our tests on 21 metals, its reflectance near 633 nm missed the measured one by 4 percentage points in the median, but by 19 to 28 in copper, TiN and AuAl₂, and in an earlier test by 38 in VN."}, "notes": ["The spectrum is that of independent particles, without local fields or spin–orbit coupling. The free electrons' damping isn't calculated, but taken as 0.1 eV. The transitions between bands are smeared by 0.1 eV, and their lifetimes, which would smooth peaks and dips, are left out.", "A reflectance is a flat surface's at normal incidence, and the colour is that of its mirror reflection in daylight. They and ε are means over polarisations. The film is free-standing and has that mean ε, and the sunlight is AM1.5G. The sphere is far smaller than the wavelength, and a value for a range is a mean over photon energy.", "The lowest plasmon is taken as the first energy at which ε₁ rises through zero with an ε₂ under 2, or under 5 if that zero is sharp. The strongest peak of energy loss can lie far higher. Over 8 eV ε₁ often grazes zero, so the plasmon can be many eV wide, and another zero could have counted. Its energy hasn't been tested against measurement."], "caution": "The crystal's structure or ground state is in some doubt; see the notes after the results.", "structure": {"cell": {"a": 6.574, "c": 16.224}, "sites": [["Ni", "3a", 0, 0, 0], ["Ni", "6c", 0, 0, 0.3746], ["Co", "9d", 0.5, 0, 0.5], ["S", "6c", 0, 0, 0.2406], ["S", "18h", 0.1557, 0.8443, 0.0875]], "relaxed_in": "r²SCAN", "starting_structure": "a calculated one from the Alexandria database"}, "values": {"unscreened_plasma_energy_of_free_electrons_eV": 2.98, "polarisation_of_plasmon_and_onset": "none, as they are those of the mean ε", "lowest_plasmon_eV": 22.33, "interband_onset_eV": null, "reflectance_percent": {"450 nm": 49, "550 nm": 51, "633 nm": 51, "650 nm": 50}, "permittivity_at_633_nm": {"ε1": 4.4, "ε2": 20}, "interband_ε2": {"0.5 eV": 44, "0.75 eV": 20, "1 eV": 17, "1.25 eV": 19, "1.5 eV": 17, "2 eV": 20, "3 eV": 12, "5 eV": 4.4}, "colour_CIELAB": {"L*": 77, "a*": -2, "b*": 2, "C*": 3}, "sunlight_absorbed_by_an_opaque_piece_percent": 49, "daylight_through_a_10_nm_film_percent": 24, "width_of_hyperbolic_range_eV": 0.0, "absorption_of_a_small_sphere_in_water_um2_per_um3": {"400 to 700 nm": 17, "700 to 1350 nm": 5.6}, "mean_interband_ε2_from_800_to_2500_nm": 21}, "ground_state": {"method": "r²SCAN", "program": "dft", "energy_above_hull_meV_per_atom": 0, "magnetic_order": "none"}, "notes_on_the_results": {"notes": ["The mean ε₁ first rises through zero at 0.85 eV, but with an ε₂ of 20 that is too damped to count as a plasmon. The lowest zero that is sharp, or has little loss, is the plasmon at 22.33 eV.", "Up to 8 eV, the mean ε₂ of the transitions between bands has local peaks of 21 at 1.8 eV and 5.5 at 5.9 eV. It is already over 1 at 0.3 eV, the lowest energy that is looked at, so no onset is given. A clear window, in which it stays under 1 just above the plasmon, is looked for only where the plasmon lies under 5 eV.", "Between 0.5 and 5 eV, a small sphere of it in water absorbs with its most prominent peak at 4.76 eV, where its cross-section for each volume is 71 μm² per μm³ and ε is −0.09 + 4.6i. The sphere's plasmon needs ε₁ near −3.5 and a small ε₂.", "From 4.40 eV to 4.64 eV, ε₁ is negative for one polarisation and positive for another, and that is the widest of several such stretches. But to count as hyperbolic it has to be larger in size than ε₂ in both, and no such range is 0.05 eV wide. Within that stretch it comes nearest at 4.49 eV, where ε is −0.57 + 5.3i across c and 0.55 + 5.3i along c.", "The remaining notes are on the crystal's structure and ground state.", "Learned potentials relaxed some other structures of this formula and put them higher, and DFT didn't calculate them, so one may still be lower."]}, "run_times": {"this_property": ["r²SCAN single point with independent-particle optics (14 atoms, 7×7×7 k-mesh, 171 bands, k·p interpolation between the k-points): 73 s on 4 vCPUs (AMD EPYC)."]}}